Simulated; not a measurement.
{"formula": "V5O9", "space_group": "P-1", "property": "lattice thermal conductivity", "of": {"temperature_K": 600}, "method": {"name": "the phonons' Boltzmann equation with three-phonon, four-phonon and isotope scattering but none by electrons or spins, and wave-like tunnelling between branches, on forces from r²SCAN+U", "program": "The DFT code, phono3py 4.13 and FourPhonon 1.3, with our own scripts for the force constants", "known_error": "Our test against measurement left out runs that failed such a check."}, "notes": ["Those differ slightly, which adds to the error of any difference between the runs, and can by itself fail a check.", "The forces are those of the ferromagnetic state that was calculated, at 0 K. Heat that the spins carry is left out, and so is their scattering of phonons. That scattering would lower the lattice's part, above all where the spins are disordered. In r²SCAN+U the crystal has no gap, or one of under 0.1 eV. Heat that electrons carry, which is most of a good metal's, is left out, and so is their scattering of phonons. In our test, InAs, InSb and black phosphorus, whose calculated gaps are under 0.1 eV, came within 13% of their measured conductivities. Cu, TiC and θ-TaN came within 15% of the lattice's part in published calculations that have that scattering, but W was 4 times as high. Al was about 2 to 3.5 times as high as published even without it. TiN, HfN, TaC and NbC, which were checked for their high values, were 4 to 9 times as high as published lattice parts.", "An element's sites are numbered in the order in which the structure lists them.", "The supercells' electrons are smeared by 0.2 eV, which weakens any anomaly that comes from the Fermi surface.", "Wavevectors q are in the reciprocal axes of the conventional cell.", "The remaining notes are on the crystal's structure and ground state.", "r²SCAN+U can choose the wrong magnetic order, or give one to a crystal that really has none."], "caution": "Some of these results are doubtful; see the notes after them.", "structure": {"cell": {"a": 5.5, "b": 6.962, "c": 8.405, "alpha": 70.55, "beta": 74.75, "gamma": 71.83}, "sites": [["V", "1a", 0, 0, 0], ["V", "1c", 0, 0.5, 0], ["V", "2i", 0.2659, 0.1832, 0.5754], ["V", "2i", 0.2781, 0.6776, 0.5833], ["V", "2i", 0.3599, 0.6634, 0.1962], ["V", "2i", 0.3594, 0.1449, 0.2125], ["O", "2i", 0.0281, 0.688, 0.756], ["O", "2i", 0.0636, 0.7022, 0.4194], ["O", "2i", 0.0907, 0.696, 0.0789], ["O", "2i", 0.2526, 0.9631, 0.136], ["O", "2i", 0.2873, 0.9961, 0.7942], ["O", "2i", 0.3113, 0.9643, 0.4647], ["O", "2i", 0.3718, 0.3498, 0.9772], ["O", "2i", 0.4087, 0.3488, 0.3269], ["O", "2i", 0.419, 0.3679, 0.633]], "relaxed_in": "r²SCAN+U (U = 1 eV on V)", "starting_structure": "a measured one from the Crystallography Open Database"}, "values": {"conductivity_W_per_m_K": null}, "ground_state": {"method": "r²SCAN+U", "program": "dft", "energy_above_hull_meV_per_atom": 1, "magnetic_order": "ferromagnetic"}, "notes_on_the_results": {"notes": ["The conductivity isn't settled, since the fitted force constants miss the harmonic forces by 6.5%, where the limit is 5%. That is a failure of the fit, which in a magnet or a metal can come of the electrons changing their state as the atoms move.", "The fitted force constants miss the cubic forces by 40.9%, where the limit is 25%. That is a failure of the fit, which in a magnet or a metal can come of the electrons changing their state as the atoms move. The solution itself came to 2.66 W/(m K), as a mean over directions. That and the figures below may be far off, and count as no values. The force constants were fitted to the forces in 138 randomly displaced supercells, without the long-range forces of Born charges, which need a gap.", "By direction, the solution came to 2.61 W/(m K) along a, 2.83 along b and 2.72 along c, and its principal values are 2.26, 2.82 and 2.90. The lowest lies 40° from the normal to b and c.", "The heat capacity is 3.79 MJ/(m³ K). In displacements as large as classical thermal motion's, the cubic forces are 28% of the harmonic ones. The strongest bonds set that figure, which says little of a loosely held atom. Over all the modes, most of which carry little heat, the phonons' widths are on average 6.0% of their frequencies. Four-phonon collisions make 6% of the scattering of those that carry the heat.", "Half of the heat is carried by phonons below 90 cm⁻¹, and nine tenths below 245, in a spectrum that reaches 710. Half is carried by free paths of over 12 nm, in modes that hold 0.38% of the heat capacity. Half is carried by phonons that are faster than 3.9 km/s, and half by those that live longer than 2.3 ps. These medians follow whichever modes still carry the heat, so more scattering can raise them.", "By frequency, in steps of 50 cm⁻¹ from zero, the shares of the heat are 19, 44, 16, 7, 5, 3 and 2%, with 4% above 350. By branch, counted from the lowest at each wavevector, the first 6 carry 20, 27, 24, 3, 3 and 2%, and the other 78 together 21%.", "These are the 8 modes with the largest shares of the heat on this mesh of 175 wavevectors, each with its number of equivalent wavevectors, its frequency, speed and lifetime, and their joint share: branch 3 at q = (0, 0, 1/5), ×2, 69 cm⁻¹, 7.8 km/s, 4.5 ps, 4.6%; branch 2 at q = (0, 0, 1/5), ×2, 43 cm⁻¹, 4.8 km/s, 9.2 ps, 3.6%; branch 3 at q = (0, 1/5, 0), ×2, 87 cm⁻¹, 7.8 km/s, 2.7 ps, 3.3%; branch 3 at q = (0, 1/5, 1/5), ×2, 93 cm⁻¹, 7.7 km/s, 2.9 ps, 3.2%; branch 3 at q = (1/7, 1/5, 1/5), ×2, 101 cm⁻¹, 7.5 km/s, 2.8 ps, 3.1%; branch 3 at q = (1/7, 1/5, 0), ×2, 94 cm⁻¹, 7.2 km/s, 3.1 ps, 3.0%; branch 2 at q = (1/7, 0, 0), ×2, 41 cm⁻¹, 4.7 km/s, 7.3 ps, 2.9%; branch 1 at q = (1/7, 0, 0), ×2, 36 cm⁻¹, 3.8 km/s, 10 ps, 2.6%. The modes nearest Γ also stand for the longer waves that the mesh misses, so their shares, and those of the lowest frequencies, depend on the mesh.", "It would be 4% higher without four-phonon scattering, the same with one isotope of each element, and the same by relaxation times. Tunnelling between modes gives 39% of it, or 1.0 W/(m K), which is left out of the shares of the heat above. Our own correction for the longest sound waves, which phono3py's mesh samples poorly, gives 12% of the conductivity. In grains of 100 nm, whose walls scatter every phonon, it is 2.43 W/(m K), or 91% as much. That includes 1.0 W/(m K) of tunnelling, which was calculated again with the walls' scattering added to the modes' widths. Of the heat in those grains, tunnelling aside, half is carried below 93 cm⁻¹ and nine tenths below 263, and the lowest three branches carry 67%. With tunnelling, the conductivity within such a grain is 2.39 W/(m K) along a, 2.60 along b and 2.45 along c. Tunnelling isn't calculated again for the mean values without four-phonon scattering and with one isotope of each element, but is held at 1.0 W/(m K).", "By the fitted force constants, the lowest optical mode at Γ is 119 cm⁻¹, with 83% of its kinetic energy on V (32% on V2 and 31% on V5) and 17% on O; and the lowest mode of the waves that double the cell, at q = (0, 0, 1/2), is 67 cm⁻¹, moving the atoms mostly along b, with 65% of its kinetic energy on V (22% on V3 and 19% on V4) and 35% on O. A mode can be low because its atoms are heavy, so these shares needn't show which atom is held most loosely.", "At 600 K its phonons are strongly damped. Heat then also shifts their frequencies, which is left out, and can change the value by a third or more.", "A separate calculation of its harmonic spectrum, by frozen waves, found no imaginary mode at its own wavevectors.", "The remaining notes are on the crystal's structure and ground state.", "The crystal comes out as a metal with its U, which suits insulators: a U favours moments, and an order of charges or orbitals that would open a gap can be missed."]}, "run_times": {"this_property": ["Drawing of randomly displaced supercells: 5 s on 4 vCPUs (AMD EPYC).", "r²SCAN+U single point, 84 runs (spin-polarised): from 2.7 min (84 atoms, 24 k-points) to 50 min (140 atoms, 24 k-points) on 16 vCPUs, summing to 17 h.", "r²SCAN+U single point, 60 runs (spin-polarised): from 9 s (84 atoms, 3×3×3 k-mesh) to 69 s (140 atoms, 40 k-points) on one H100 GPU, summing to 20 min.", "r²SCAN+U single point (140 atoms, 40 k-points, spin-polarised): 9.6 min on 32 vCPUs (AMD EPYC).", "r²SCAN+U single point, with its SCF unconverged (84 atoms, 30 k-points, spin-polarised): 38 min on 16 vCPUs (AMD EPYC).", "r²SCAN+U single point (84 atoms, 30 k-points, spin-polarised): 61 min on 32 vCPUs (Intel Xeon).", "phono3py and FourPhonon, phonon Boltzmann transport with three-phonon scattering and randomly sampled four-phonon processes, after a fit of force constants to given forces (28 atoms, 175 three-phonon q-points): 22 min on 32 vCPUs (AMD EPYC).", "Together these used 327 vCPU-hours and 20 min of an H100."]}}